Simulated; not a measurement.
{"step": "Si2H6* + Br* → SiH3SiH2* + HBr*", "face": "NbSi₂(10-12)", "about": "Part of a network of reactions for the thermal atomic layer deposition of NbSi2 on itself. The slab was cut from the crystal at rev-vdW-DF2's lattice (a = 4.810, c = 6.607 Å), and is 7.6 Å thick, with its lowest 52% of atoms held and Si outermost. In rev-vdW-DF2 it had the lowest surface energy, by only 1 to 3%, of 24 endings of 6 low-index faces that aren't polar, each in its smallest cell, at chemical potentials midway between those of the film's equilibria with its two neighbouring solids. In rev-vdW-DF2's tests of this slab with Cl, CO and an adatom, a finer k-mesh than the energies' moved an energy of adsorption by up to 0.006 eV (0.5%), a wider cell (where the site was the same) by 0.01 eV (1.0%), and more held layers by 0.03 eV (2.5%), where the percentages are of those energies' mean size.", "method": "Plane-wave PAW DFT in our DFT code. rev-vdW-DF2 made the structures and vibrations, from starts that learned potentials proposed, and r²SCAN+rVV10, optB88-vdW and RPBE are single points on those structures. optB88-vdW is close kin to rev-vdW-DF2, so their agreement shows little, and RPBE has no dispersion, so it binds large fragments too weakly. A star marks what is adsorbed. Each fragment is alone in its cell on a clean face, where a film that grows is crowded and rough. Energies are electronic, with no zero-point energy unless they say so. The slab is Nb27Si60, with its lowest 45 atoms held, in a cell of 1.53 nm² by 25 Å, with a dipole correction. Its k-mesh is 2×2 shifted for structures and 3×3 shifted for energies, which are extrapolated from a Gaussian smearing of 0.2 eV. Each energy had a search for lower electronic states. rev-vdW-DF2's also tested for a magnet, and the other methods have spin only where it found one. Wavenumbers are with the slab held still, so by the reduced mass the stretch of a bond to one of its atoms is too low, by up to about half where that atom is much the lighter. Reactants and products are each at their lowest found, and apart, from runs that aren't among those timed here. For a metal complex that any cycle doses, a whole silane, H2, O2, O3 and N2O, that is only among the forms in which it lands from the gas. Atoms count as bonded within 1.22 times the sum of their covalent radii plus 0.1 Å, and hollows of different stacking aren't told apart.", "search": "The learned potential PET-MAD began 18 scans and 40 guesses with the bonds half made, and refined the lowest, which it also tried at 24 other places. Another learned potential climbed from 32 copies of the lowest tops. DFT tried 3 of the lowest paths, and a lower one may exist. Moves between sites and conformers are taken to be faster than the step. One calculator jumped between all these structures, which is the likely cause of any warning on its trajectory's energy.", "known_errors": ["Against 15 barriers of small molecules on Ru, Rh, Ir and NiAl, derived from measurements (three are those of functionals that match molecular beams, one of them RPBE), the mean absolute error was 0.41 eV (46% of the mean size) in rev-vdW-DF2, 0.50 (55%) in r²SCAN+rVV10, 0.35 (39%) in optB88-vdW and 0.16 (18%) in RPBE. On average rev-vdW-DF2 put the 7 from the gas 0.56 eV (77%) too low, the 5 splittings on the surface 0.29 eV (31%) too low and the 3 recombinations 0.28 eV (22%) too high. In rev-vdW-DF2, 29 differences between them of over 0.2 eV (0.87 on average) were 58% off, and 86% had the right sign. So rev-vdW-DF2 missed our pass mark (0.2 eV and 25%, with differences under 50% off and 85% right in sign). RPBE met it. Trends between faces are barely tested. No measured case had a halogen, a precursor or a large ligand, or was on Mo or a silicide.", "A random 162 steps were searched again on PET-MAD alone, about three times as hard and from another seed. In rev-vdW-DF2 its top was over 0.1 eV lower (about 14% of a typical barrier) in 24, and that much higher in 11. Only 10 of the lower ones were converged saddles that lead to the products, and those were at most 0.5 eV lower.", "As a test of the program alone, VASP made r²SCAN+rVV10 single points on the same structures for 1099 steps of smaller fragments without spin. Its barriers differed from our DFT code's by a mean 0.004 eV (0.6% of their mean size), and by at most 0.03."], "outcome": "The top is a saddle that was converged on DFT's forces, with a negative curvature along its mode. DFT relaxations from its two sides gave the structures before and after it. Those could stop at 0.05 eV/Å, so either may be a shelf and no true minimum. The Si–H distance is already 2.02 Å in the minimum before this saddle, which is past what counts as a bond. DFT also followed that first stretch, and its top lies 1.11 eV lower in rev-vdW-DF2, though that is no converged saddle.", "top_above_the_reactants_eV": {"r²SCAN+rVV10": 1.69, "optB88-vdW": 1.52, "RPBE": 1.45}, "reaction_energy_eV": {"rev-vdW-DF2": 0.75, "r²SCAN+rVV10": 0.75, "optB88-vdW": 0.95, "RPBE": 0.71, "range": "0.24 eV, 30% of their mean size (0.20 eV without RPBE)", "signs": "agree"}, "rates": {"about": "By transition-state theory, at kT/h over the highest in free energy of the top and the two sides, with no tunnelling, diffusion or count of equivalent paths. Where two fragments meet, a constant is per site, and is to be multiplied by both coverages. The adsorbate's atoms vibrate harmonically on a rigid slab, with imaginary modes and those under 50 cm⁻¹ raised to that, which understates the entropy of what is loosely bound.", "°C": [200, 300, 400], "forward": {"rev-vdW-DF2_zero_point_change_to_the_top_eV": -0.09, "rev-vdW-DF2_prefactor_over_the_top_at_300_°C_per_s": "3.9e+13", "log10_rate_constant_per_s": {"rev-vdW-DF2": [-1.8, 0.9, 2.9], "r²SCAN+rVV10": [-3.5, -0.5, 1.7], "optB88-vdW": [-1.7, 1.0, 3.0], "RPBE": [-1.0, 1.6, 3.5], "range": [2.5, 2.1, 1.8], "range_without_RPBE": [1.8, 1.5, 1.3]}}, "backward": {"rev-vdW-DF2_zero_point_change_to_the_top_eV": -0.02, "rev-vdW-DF2_prefactor_over_the_top_at_300_°C_per_s": "6.2e+13", "log10_rate_constant_per_s": {"rev-vdW-DF2": [5.6, 7.1, 8.1], "r²SCAN+rVV10": [3.9, 5.6, 6.9], "optB88-vdW": [7.9, 9.0, 9.7], "RPBE": [6.0, 7.4, 8.4], "range": [4.0, 3.4, 2.8], "range_without_RPBE": [4.0, 3.4, 2.8]}}}, "in_rev-vdW-DF2": {"apart": {"Si2H6*": "Si to 2 Nb and 1 Si; H to 1 Nb (×2)", "Br*": "Br to 1 Nb and 1 Si", "HBr*": "no bond to the slab", "SiH3SiH2*": "Si to 1 Nb and 2 Si; H to 1 Nb (×3); Si to 2 Nb and 2 Si"}, "along_the_path": {"before": {"eV_against_the_top_on_the_structures_mesh": -1.11, "parting_Si5–H7_Å": 2.02, "forming_H7–Br9_Å": 2.92, "bonded": "Si to 2 Nb and 1 Si; H to 1 Nb and 1 Si; H to 1 Nb; Br to 1 Nb and 1 Si"}, "top": {"eV_against_the_top_on_the_structures_mesh": 0.0, "parting_Si5–H7_Å": 2.34, "forming_H7–Br9_Å": 1.75, "bonded": "Si to 2 Nb and 1 Si; H to 1 Nb"}, "after": {"eV_against_the_top_on_the_structures_mesh": -0.33, "parting_Si5–H7_Å": 3.51, "forming_H7–Br9_Å": 1.47, "bonded": "Si to 2 Nb; H to 1 Nb"}}, "at_the_top": {"bonds_to_the_slab_Å": {"Si5–Nb(s)": [2.68, 2.79], "Si5–Si(s)": [2.84], "H8–Nb(s)": [1.99]}, "own_bonds_Å": {"Si1–H2": 1.5, "Si1–H3": 1.49, "Si1–H4": 1.49, "Si1–Si5": 2.37, "Si5–H6": 1.52, "Si5–H8": 1.62, "H7–Br9": 1.75}, "bader_charge_e": -0.7, "bader_charges_e": {"Si1": 2.03, "H2": -0.65, "H3": -0.64, "H4": -0.64, "Si5": 0.88, "H6": -0.63, "H7": -0.06, "H8": -0.62, "Br9": -0.37}, "work_function_eV": {"clean": 4.98, "with_it": 5.12}, "d_band_centre_of_the_bonded_atoms_when_clean_eV": 0.62, "largest_move_of_a_slab_atom_Å": 0.14, "wavenumbers_cm-1": "698i 37 40 55 61 117 126 131 181 229 419 470 481 498 550 642 663 722 835 901 909 1190 1478 1968 2135 2154 2169", "structure_Å": "Si1 0.00 0.00 3.25; H2 0.47 1.42 3.27; H3 1.18 -0.91 3.30; H4 -0.89 -0.25 4.42; Si5 -1.22 -0.36 1.25; H6 -2.62 -0.79 1.67; H7 -0.87 -2.68 1.23; H8 -1.54 1.18 0.88; Br9 -1.31 -3.63 2.63; Nb(s) -1.36 1.14 -1.10; Nb(s) 0.00 -1.73 -0.70; Si(s) 1.10 0.65 -0.03"}}, "run_times": ["a search for a fragment's poses with the learned potential PET-MAD (95 atoms): 325 s on 16 vCPUs (AMD EPYC).", "a search for a step's saddles with the learned potential PET-MAD (96 atoms): 1,950 s on 16 vCPUs (Intel Xeon).", "rev-vdW-DF2 search for a saddle and its ends in our DFT code, with the learned potential PET-MAD choosing the steps, 3 runs (96 atoms): 379 to 1,219 s each on 16 vCPUs (AMD EPYC, Intel Xeon).", "rev-vdW-DF2 relaxation of a slab in our DFT code (87 atoms): 33 s on 16 vCPUs (AMD EPYC).", "rev-vdW-DF2 single point on a slab in our DFT code, with a search for lower electronic states, 3 runs (87 to 96 atoms): 16 to 265 s each on 16 vCPUs (AMD EPYC).", "r²SCAN+rVV10 single point on a slab in our DFT code, with a search for lower electronic states, 2 runs (87 to 96 atoms): 89 to 130 s each on 16 vCPUs (AMD EPYC).", "optB88-vdW single point on a slab in our DFT code, with a search for lower electronic states, 2 runs (87 to 96 atoms): 48 to 104 s each on 16 vCPUs (AMD EPYC, Intel Xeon).", "RPBE single point on a slab in our DFT code, with a search for lower electronic states, 2 runs (87 to 96 atoms): 24 to 84 s each on 16 vCPUs (AMD EPYC, Intel Xeon).", "searches for saddles and their ends with a learned potential, and not DFT (96 atoms): 27 s on one shared H100.", "rev-vdW-DF2 force constants of an adsorbate by finite differences in our DFT code, 2 runs (96 atoms): 239 to 1,187 s each on 16 vCPUs (AMD EPYC, Intel Xeon)."]}